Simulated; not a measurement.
{"material": "monolayer PdSe₂ on ZrN(100)", "family": "contacts to monolayer semiconductors", "design": {"channel": "PdSe2", "contact": "ZrN", "face": null}, "system": "monolayer PdSe₂ on ZrN(100)", "channel": "PdSe₂", "contact": "ZrN", "contact_structure": "rock salt", "contact_face": "(100)", "method": "One unstrained sheet on a slab of the contact, relaxed in r²SCAN+rVV10 by our DFT code, with 0.1 eV of Gaussian smearing, from a structure that the learned potential PET-MAD had chosen and relaxed. The free sheet's HSE06 band edges, with spin–orbit shifts from r²SCAN in VASP, are placed by the electrostatic potential at the sheet's innermost atoms. The values are the cells' weighted mean.", "check_against_measurements": {"summary": "Against published spectra of 18 monolayers on clean conductors (such as those of Bruix et al.), hole barriers were 0.20 eV off (root mean square, and 0.64 at worst), and the change from one channel to another 0.13 eV off, while three monolayer transistors' electron barriers (Xing et al. and Liu et al.) were 0.16 to 0.63 eV under the calculated ones. The change from one contact to another is much less sure: in those spectra it was 0.23 eV off, no better than predicting no change (0.20), and in devices, mostly of thicker flakes that were calculated as one sheet, it was 0.34 eV off against 0.42, a gain that rests on one laboratory's series, with only 5 of 14 large calculated changes measured at half their size or more. One more measured contact gave no result, as its relaxation didn't settle. A later comparison, with one spectrum each of MoSSe, WSSe, PtTe₂, phosphorene, arsenene and PbI₂ (such as that of Sakano et al.), was worse: their hole barriers were 0.38 eV off (0.73 for phosphorene), and a change of channel 0.41 eV, against 0.73 for predicting none. Beyond those, only the dichalcogenides of Mo and W, PtSe₂, InSe and GaSe were compared. The other properties, the metallic compounds and most of the other contacts weren't.", "properties": {"electron barrier": {"bar": "missed, with an error of 0.23 eV in a change of contact in spectra, against 0.20 for predicting no change, though it met the bar in devices and, over all the spectra, for a change of channel", "least_change_taken_as_resolved": "0.45 eV"}, "hole barrier": {"bar": "missed, with an error of 0.23 eV in a change of contact in spectra, against 0.20 for predicting no change, though it met the bar in devices and, over all the spectra, for a change of channel", "least_change_taken_as_resolved": "0.45 eV"}}, "failed": {"a barrier's change between two contacts, against spectra": "an error in a change of 0.23 eV, against a bar of 0.40 and 0.20 for predicting no change, though it beat that against devices"}}, "limits": "This is an ideal, clean and static contact to an undoped sheet, unlike a metal that is evaporated straight onto one. The free sheet's edges are moved rigidly, which leaves out the contact's screening of the gap and the mixing of their states. Barriers read from transistors can be far lower. Only pure Fe, Co and Ni have spin, and no charge density wave is looked for, though a contact's free top layer can relax into one. The sheet can shift one thin slab's work function by up to about 0.3 eV.", "caution": "Some of these results are doubtful; see the notes after them.", "definitions": "The electron barrier is the sheet's conduction edge less the Fermi level, and the hole barrier the Fermi level less its valence edge. The spacing is between the two facing planes of atoms. The work of separation parts the two without letting either relax.", "free_sheet": {"structure": "pentagonal", "lattice_A": [5.642, 5.847], "ionisation_energy_eV": 5.971, "electron_affinity_eV": 3.726}, "values": {"electron_barrier_eV": 1.009, "hole_barrier_eV": 1.236, "work_function_of_slab_underside_eV": 2.167, "vacuum_level_change_on_adding_sheet_eV": 2.741, "rigid_work_of_separation_J_per_m2": 3.11, "spacing_between_outer_planes_A": 2.699}, "cells": [{"contact_thickness": "4 planes", "contact_strains": [0.0021, -0.0331], "area_A2": 131.93, "weight": 0.5, "values": {"electron_barrier_eV": 1.13, "hole_barrier_eV": 1.115, "work_function_of_slab_underside_eV": 2.144, "vacuum_level_change_on_adding_sheet_eV": 2.821, "rigid_work_of_separation_J_per_m2": 3.447, "spacing_between_outer_planes_A": 2.695}, "largest_force_eV_per_A": 0.079, "structure_from_learned_potential": {"cell_A": [[11.283, 0.0, 0.0], [0.0, 11.693, 0.0], [0.0, 0.0, 26.36]], "symbols": ["Se", "Se", "Pd", "Pd", "Se", "Se", "Se", "Se", "Pd", "Pd", "Se", "Se", "Se", "Se", "Pd", "Pd", "Se", "Se", "Se", "Se", "Pd", "Pd", "Se", "Se", "Zr", "Zr", "Zr", "Zr", "Zr", "Zr", "Zr", "Zr", "Zr", "Zr", "Zr", "Zr", "Zr", "N", "N", "N", "N", "N", "N", "N", "N", "N", "N", "N", "N", "N", "Zr", "Zr", "Zr", "Zr", "Zr", "Zr", "Zr", "Zr", "Zr", "Zr", "Zr", "Zr", "Zr", "N", "N", "N", "N", "N", "N", "N", "N", "N", "N", "N", "N", "N", "Zr", "Zr", "Zr", "Zr", "Zr", "Zr", "Zr", "Zr", "Zr", "Zr", "Zr", "Zr", "Zr", "N", "N", "N", "N", "N", "N", "N", "N", "N", "N", "N", "N", "N", "Zr", "Zr", "Zr", "Zr", "Zr", "Zr", "Zr", "Zr", "Zr", "Zr", "Zr", "Zr", "Zr", "N", "N", "N", "N", "N", "N", "N", "N", "N", "N", "N", "N", "N"], "positions_A": [[8.719, 0.107, 18.692], [10.363, 3.156, 18.722], [10.767, 0.952, 17.735], [13.661, 3.876, 17.28], [11.273, 4.589, 16.986], [12.818, 1.737, 16.771], [8.516, 5.975, 18.847], [10.015, 8.741, 19.36], [10.685, 6.734, 18.119], [13.483, 9.797, 16.85], [11.121, 10.542, 16.547], [12.357, 7.67, 16.681], [14.371, 0.179, 17.71], [15.823, 3.106, 18.08], [16.587, 0.956, 17.188], [19.446, 3.75, 17.915], [17.414, 4.356, 16.778], [18.993, 1.54, 16.971], [14.476, 6.042, 16.797], [15.812, 8.877, 16.732], [16.814, 6.68, 16.871], [19.569, 9.578, 17.828], [17.627, 10.516, 16.671], [19.184, 7.3, 16.9], [0.861, 7.188, 14.033], [2.607, 9.884, 14.06], [-0.002, 0.002, 14.102], [1.75, 2.661, 14.071], [3.467, 5.399, 14.117], [5.194, 8.11, 14.082], [6.941, 10.787, 14.014], [4.349, 0.901, 14.001], [6.081, 3.607, 14.029], [7.821, 6.32, 14.068], [9.572, 9.012, 14.052], [8.663, 1.789, 14.041], [10.426, 4.476, 14.05], [7.384, 8.551, 13.991], [9.101, 11.253, 13.982], [6.502, 1.354, 13.969], [8.258, 4.058, 14.052], [9.983, 6.741, 14.006], [0.454, 9.412, 13.852], [2.186, 0.417, 13.938], [10.847, 2.233, 14.03], [1.317, 4.937, 13.974], [3.043, 7.652, 13.914], [4.751, 10.362, 13.902], [3.906, 3.15, 14.038], [5.637, 5.862, 13.926], [9.981, 6.746, 11.68], [0.434, 9.444, 11.68], [9.113, 11.243, 11.68], [10.849, 2.249, 11.68], [1.302, 4.947, 11.68], [3.038, 7.646, 11.68], [4.774, 10.344, 11.68], [2.17, 0.45, 11.68], [3.906, 3.148, 11.68], [5.642, 5.847, 11.68], [7.377, 8.545, 11.68], [6.51, 1.349, 11.68], [8.245, 4.048, 11.68], [5.208, 8.095, 11.802], [6.944, 10.794, 11.802], [4.34, 0.9, 11.802], [6.076, 3.598, 11.802], [7.811, 6.296, 11.802], [9.547, 8.995, 11.802], [11.283, 0.0, 11.802], [8.679, 1.799, 11.802], [10.415, 4.497, 11.802], [0.868, 7.196, 11.802], [2.604, 9.894, 11.802], [1.736, 2.698, 11.802], [3.472, 5.397, 11.802], [7.811, 6.296, 9.435], [9.547, 8.995, 9.435], [6.944, 10.794, 9.435], [8.679, 1.799, 9.435], [10.415, 4.497, 9.435], [0.868, 7.196, 9.435], [2.604, 9.894, 9.435], [11.283, 11.693, 9.435], [1.736, 2.698, 9.435], [3.472, 5.397, 9.435], [5.208, 8.095, 9.435], [4.34, 0.9, 9.435], [6.076, 3.598, 9.435], [3.038, 7.646, 9.362], [4.774, 10.344, 9.362], [2.17, 0.45, 9.362], [3.906, 3.148, 9.362], [5.642, 5.847, 9.362], [7.377, 8.545, 9.362], [9.113, 11.243, 9.362], [6.51, 1.349, 9.362], [8.245, 4.048, 9.362], [9.981, 6.746, 9.362], [0.434, 9.444, 9.362], [10.849, 2.249, 9.362], [1.302, 4.947, 9.362], [5.642, 5.847, 7.215], [7.377, 8.545, 7.215], [4.774, 10.344, 7.215], [6.51, 1.349, 7.215], [8.245, 4.048, 7.215], [9.981, 6.746, 7.215], [0.434, 9.444, 7.215], [9.113, 11.243, 7.215], [10.849, 2.249, 7.215], [1.302, 4.947, 7.215], [3.038, 7.646, 7.215], [2.17, 0.45, 7.215], [3.906, 3.148, 7.215], [0.868, 7.196, 7.0], [2.604, 9.894, 7.0], [0.0, 0.0, 7.0], [1.736, 2.698, 7.0], [3.472, 5.397, 7.0], [5.208, 8.095, 7.0], [6.944, 10.794, 7.0], [4.34, 0.9, 7.0], [6.076, 3.598, 7.0], [7.811, 6.296, 7.0], [9.547, 8.995, 7.0], [8.679, 1.799, 7.0], [10.415, 4.497, 7.0]]}, "structure_after_dft": {"cell_A": [[11.283, 0.0, 0.0], [0.0, 11.693, 0.0], [0.0, 0.0, 26.36]], "symbols": ["Se", "Se", "Pd", "Pd", "Se", "Se", "Se", "Se", "Pd", "Pd", "Se", "Se", "Se", "Se", "Pd", "Pd", "Se", "Se", "Se", "Se", "Pd", "Pd", "Se", "Se", "Zr", "Zr", "Zr", "Zr", "Zr", "Zr", "Zr", "Zr", "Zr", "Zr", "Zr", "Zr", "Zr", "N", "N", "N", "N", "N", "N", "N", "N", "N", "N", "N", "N", "N", "Zr", "Zr", "Zr", "Zr", "Zr", "Zr", "Zr", "Zr", "Zr", "Zr", "Zr", "Zr", "Zr", "N", "N", "N", "N", "N", "N", "N", "N", "N", "N", "N", "N", "N", "Zr", "Zr", "Zr", "Zr", "Zr", "Zr", "Zr", "Zr", "Zr", "Zr", "Zr", "Zr", "Zr", "N", "N", "N", "N", "N", "N", "N", "N", "N", "N", "N", "N", "N", "Zr", "Zr", "Zr", "Zr", "Zr", "Zr", "Zr", "Zr", "Zr", "Zr", "Zr", "Zr", "Zr", "N", "N", "N", "N", "N", "N", "N", "N", "N", "N", "N", "N", "N"], "positions_A": [[9.022, -0.666, 19.565], [10.013, 2.995, 18.801], [10.129, 0.817, 17.729], [13.248, 3.607, 16.798], [10.917, 4.576, 17.131], [12.315, 1.364, 16.701], [7.905, 5.798, 19.017], [9.579, 8.689, 19.921], [10.096, 6.66, 18.467], [12.711, 9.4, 16.688], [10.476, 10.435, 16.532], [10.991, 7.629, 16.435], [14.423, -0.345, 16.722], [15.483, 2.692, 17.532], [16.727, 0.742, 16.752], [19.157, 3.685, 17.898], [17.097, 4.284, 16.781], [19.151, 1.566, 16.703], [13.872, 5.972, 16.646], [15.152, 8.802, 16.714], [16.241, 6.575, 16.723], [19.296, 9.286, 18.176], [17.798, 10.244, 16.571], [18.646, 7.146, 17.016], [0.941, 7.171, 14.204], [2.638, 9.888, 14.272], [0.015, 0.022, 14.3], [1.717, 2.687, 14.155], [3.485, 5.394, 14.19], [5.178, 8.153, 14.269], [6.95, 10.821, 14.106], [4.31, 0.853, 14.207], [6.078, 3.556, 14.077], [7.797, 6.321, 14.075], [9.621, 8.996, 14.285], [8.674, 1.801, 14.136], [10.413, 4.51, 14.098], [7.417, 8.521, 13.93], [9.106, 11.274, 13.901], [6.479, 1.34, 13.852], [8.248, 4.068, 13.987], [9.943, 6.704, 13.88], [0.453, 9.444, 13.831], [2.16, 0.452, 13.842], [10.825, 2.276, 13.945], [1.281, 4.938, 13.876], [3.062, 7.648, 13.858], [4.765, 10.356, 13.869], [3.903, 3.124, 13.966], [5.645, 5.851, 13.894], [9.981, 6.746, 11.694], [0.434, 9.444, 11.694], [9.113, 11.243, 11.694], [10.849, 2.249, 11.694], [1.302, 4.947, 11.694], [3.038, 7.646, 11.694], [4.774, 10.344, 11.694], [2.17, 0.45, 11.694], [3.906, 3.148, 11.694], [5.642, 5.847, 11.694], [7.377, 8.545, 11.694], [6.51, 1.349, 11.694], [8.245, 4.048, 11.694], [5.208, 8.095, 11.831], [6.944, 10.794, 11.831], [4.34, 0.9, 11.831], [6.076, 3.598, 11.831], [7.811, 6.296, 11.831], [9.547, 8.995, 11.831], [11.283, 0.0, 11.831], [8.679, 1.799, 11.831], [10.415, 4.497, 11.831], [0.868, 7.196, 11.831], [2.604, 9.894, 11.831], [1.736, 2.698, 11.831], [3.472, 5.397, 11.831], [7.811, 6.296, 9.449], [9.547, 8.995, 9.449], [6.944, 10.794, 9.449], [8.679, 1.799, 9.449], [10.415, 4.497, 9.449], [0.868, 7.196, 9.449], [2.604, 9.894, 9.449], [11.283, 11.693, 9.449], [1.736, 2.698, 9.449], [3.472, 5.397, 9.449], [5.208, 8.095, 9.449], [4.34, 0.9, 9.449], [6.076, 3.598, 9.449], [3.038, 7.646, 9.371], [4.774, 10.344, 9.371], [2.17, 0.45, 9.371], [3.906, 3.148, 9.371], [5.642, 5.847, 9.371], [7.377, 8.545, 9.371], [9.113, 11.243, 9.371], [6.51, 1.349, 9.371], [8.245, 4.048, 9.371], [9.981, 6.746, 9.371], [0.434, 9.444, 9.371], [10.849, 2.249, 9.371], [1.302, 4.947, 9.371], [5.642, 5.847, 7.23], [7.377, 8.545, 7.23], [4.774, 10.344, 7.23], [6.51, 1.349, 7.23], [8.245, 4.048, 7.23], [9.981, 6.746, 7.23], [0.434, 9.444, 7.23], [9.113, 11.243, 7.23], [10.849, 2.249, 7.23], [1.302, 4.947, 7.23], [3.038, 7.646, 7.23], [2.17, 0.45, 7.23], [3.906, 3.148, 7.23], [0.868, 7.196, 7.048], [2.604, 9.894, 7.048], [0.0, 0.0, 7.048], [1.736, 2.698, 7.048], [3.472, 5.397, 7.048], [5.208, 8.095, 7.048], [6.944, 10.794, 7.048], [4.34, 0.9, 7.048], [6.076, 3.598, 7.048], [7.811, 6.296, 7.048], [9.547, 8.995, 7.048], [8.679, 1.799, 7.048], [10.415, 4.497, 7.048]]}}, {"contact_thickness": "5 planes", "contact_strains": [0.0021, -0.0331], "area_A2": 131.93, "weight": 0.5, "values": {"electron_barrier_eV": 0.888, "hole_barrier_eV": 1.357, "work_function_of_slab_underside_eV": 2.191, "vacuum_level_change_on_adding_sheet_eV": 2.661, "rigid_work_of_separation_J_per_m2": 2.773, "spacing_between_outer_planes_A": 2.703}, "largest_force_eV_per_A": 0.036, "structure_from_learned_potential": {"cell_A": [[11.283, 0.0, 0.0], [0.0, 11.693, 0.0], [0.0, 0.0, 28.666]], "symbols": ["Se", "Se", "Pd", "Pd", "Se", "Se", "Se", "Se", "Pd", "Pd", "Se", "Se", "Se", "Se", "Pd", "Pd", "Se", "Se", "Se", "Se", "Pd", "Pd", "Se", "Se", "Zr", "Zr", "Zr", "Zr", "Zr", "Zr", "Zr", "Zr", "Zr", "Zr", "Zr", "Zr", "Zr", "N", "N", "N", "N", "N", "N", "N", "N", "N", "N", "N", "N", "N", "Zr", "Zr", "Zr", "Zr", "Zr", "Zr", "Zr", "Zr", "Zr", "Zr", "Zr", "Zr", "Zr", "N", "N", "N", "N", "N", "N", "N", "N", "N", "N", "N", "N", "N", "Zr", "Zr", "Zr", "Zr", "Zr", "Zr", "Zr", "Zr", "Zr", "Zr", "Zr", "Zr", "Zr", "N", "N", "N", "N", "N", "N", "N", "N", "N", "N", "N", "N", "N", "Zr", "Zr", "Zr", "Zr", "Zr", "Zr", "Zr", "Zr", "Zr", "Zr", "Zr", "Zr", "Zr", "N", "N", "N", "N", "N", "N", "N", "N", "N", "N", "N", "N", "N", "Zr", "Zr", "Zr", "Zr", "Zr", "Zr", "Zr", "Zr", "Zr", "Zr", "Zr", "Zr", "Zr", "N", "N", "N", "N", "N", "N", "N", "N", "N", "N", "N", "N", "N"], "positions_A": [[8.729, 0.106, 21.008], [10.37, 3.155, 21.039], [10.777, 0.952, 20.052], [13.668, 3.876, 19.601], [11.279, 4.586, 19.303], [12.829, 1.737, 19.092], [8.527, 5.976, 21.164], [10.038, 8.749, 21.666], [10.696, 6.733, 20.431], [13.493, 9.794, 19.173], [11.134, 10.544, 18.864], [12.37, 7.665, 18.993], [14.374, 0.176, 20.041], [15.831, 3.109, 20.404], [16.593, 0.953, 19.524], [19.452, 3.75, 20.235], [17.42, 4.354, 19.094], [18.998, 1.54, 19.296], [14.486, 6.04, 19.114], [15.824, 8.877, 19.048], [16.822, 6.679, 19.193], [19.579, 9.579, 20.143], [17.638, 10.521, 18.986], [19.19, 7.299, 19.22], [0.858, 7.188, 16.348], [2.608, 9.887, 16.387], [-0.005, 0.003, 16.42], [1.751, 2.658, 16.387], [3.467, 5.397, 16.438], [5.196, 8.112, 16.401], [6.94, 10.79, 16.326], [4.349, 0.906, 16.309], [6.082, 3.607, 16.343], [7.824, 6.319, 16.388], [9.567, 9.01, 16.364], [8.662, 1.792, 16.354], [10.426, 4.475, 16.364], [7.382, 8.55, 16.316], [9.101, 11.253, 16.306], [6.502, 1.354, 16.297], [8.259, 4.059, 16.38], [9.984, 6.741, 16.333], [0.457, 9.412, 16.174], [2.184, 0.414, 16.262], [10.848, 2.23, 16.356], [1.319, 4.937, 16.297], [3.044, 7.654, 16.234], [4.748, 10.36, 16.225], [3.905, 3.153, 16.364], [5.636, 5.866, 16.247], [9.981, 6.746, 14.017], [0.434, 9.444, 14.017], [9.113, 11.243, 14.017], [10.849, 2.249, 14.017], [1.302, 4.947, 14.017], [3.038, 7.646, 14.017], [4.774, 10.344, 14.017], [2.17, 0.45, 14.017], [3.906, 3.148, 14.017], [5.642, 5.847, 14.017], [7.377, 8.545, 14.017], [6.51, 1.349, 14.017], [8.245, 4.048, 14.017], [5.208, 8.095, 14.084], [6.944, 10.794, 14.084], [4.34, 0.9, 14.084], [6.076, 3.598, 14.084], [7.811, 6.296, 14.084], [9.547, 8.995, 14.084], [11.283, 0.0, 14.084], [8.679, 1.799, 14.084], [10.415, 4.497, 14.084], [0.868, 7.196, 14.084], [2.604, 9.894, 14.084], [1.736, 2.698, 14.084], [3.472, 5.397, 14.084], [7.811, 6.296, 11.71], [9.547, 8.995, 11.71], [6.944, 10.794, 11.71], [8.679, 1.799, 11.71], [10.415, 4.497, 11.71], [0.868, 7.196, 11.71], [2.604, 9.894, 11.71], [11.283, 11.693, 11.71], [1.736, 2.698, 11.71], [3.472, 5.397, 11.71], [5.208, 8.095, 11.71], [4.34, 0.9, 11.71], [6.076, 3.598, 11.71], [3.038, 7.646, 11.723], [4.774, 10.344, 11.723], [2.17, 0.45, 11.723], [3.906, 3.148, 11.723], [5.642, 5.847, 11.723], [7.377, 8.545, 11.723], [9.113, 11.243, 11.723], [6.51, 1.349, 11.723], [8.245, 4.048, 11.723], [9.981, 6.746, 11.723], [0.434, 9.444, 11.723], [10.849, 2.249, 11.723], [1.302, 4.947, 11.723], [5.642, 5.847, 9.43], [7.377, 8.545, 9.43], [4.774, 10.344, 9.43], [6.51, 1.349, 9.43], [8.245, 4.048, 9.43], [9.981, 6.746, 9.43], [0.434, 9.444, 9.43], [9.113, 11.243, 9.43], [10.849, 2.249, 9.43], [1.302, 4.947, 9.43], [3.038, 7.646, 9.43], [2.17, 0.45, 9.43], [3.906, 3.148, 9.43], [0.868, 7.196, 9.385], [2.604, 9.894, 9.385], [0.0, 0.0, 9.385], [1.736, 2.698, 9.385], [3.472, 5.397, 9.385], [5.208, 8.095, 9.385], [6.944, 10.794, 9.385], [4.34, 0.9, 9.385], [6.076, 3.598, 9.385], [7.811, 6.296, 9.385], [9.547, 8.995, 9.385], [8.679, 1.799, 9.385], [10.415, 4.497, 9.385], [3.472, 5.397, 7.217], [5.208, 8.095, 7.217], [2.604, 9.894, 7.217], [4.34, 0.9, 7.217], [6.076, 3.598, 7.217], [7.811, 6.296, 7.217], [9.547, 8.995, 7.217], [6.944, 10.794, 7.217], [8.679, 1.799, 7.217], [10.415, 4.497, 7.217], [0.868, 7.196, 7.217], [0.0, 0.0, 7.217], [1.736, 2.698, 7.217], [9.981, 6.746, 7.0], [0.434, 9.444, 7.0], [9.113, 11.243, 7.0], [10.849, 2.249, 7.0], [1.302, 4.947, 7.0], [3.038, 7.646, 7.0], [4.774, 10.344, 7.0], [2.17, 0.45, 7.0], [3.906, 3.148, 7.0], [5.642, 5.847, 7.0], [7.377, 8.545, 7.0], [6.51, 1.349, 7.0], [8.245, 4.048, 7.0]]}, "structure_after_dft": {"cell_A": [[11.283, 0.0, 0.0], [0.0, 11.693, 0.0], [0.0, 0.0, 28.666]], "symbols": ["Se", "Se", "Pd", "Pd", "Se", "Se", "Se", "Se", "Pd", "Pd", "Se", "Se", "Se", "Se", "Pd", "Pd", "Se", "Se", "Se", "Se", "Pd", "Pd", "Se", "Se", "Zr", "Zr", "Zr", "Zr", "Zr", "Zr", "Zr", "Zr", "Zr", "Zr", "Zr", "Zr", "Zr", "N", "N", "N", "N", "N", "N", "N", "N", "N", "N", "N", "N", "N", "Zr", "Zr", "Zr", "Zr", "Zr", "Zr", "Zr", "Zr", "Zr", "Zr", "Zr", "Zr", "Zr", "N", "N", "N", "N", "N", "N", "N", "N", "N", "N", "N", "N", "N", "Zr", "Zr", "Zr", "Zr", "Zr", "Zr", "Zr", "Zr", "Zr", "Zr", "Zr", "Zr", "Zr", "N", "N", "N", "N", "N", "N", "N", "N", "N", "N", "N", "N", "N", "Zr", "Zr", "Zr", "Zr", "Zr", "Zr", "Zr", "Zr", "Zr", "Zr", "Zr", "Zr", "Zr", "N", "N", "N", "N", "N", "N", "N", "N", "N", "N", "N", "N", "N", "Zr", "Zr", "Zr", "Zr", "Zr", "Zr", "Zr", "Zr", "Zr", "Zr", "Zr", "Zr", "Zr", "N", "N", "N", "N", "N", "N", "N", "N", "N", "N", "N", "N", "N"], "positions_A": [[8.632, 0.187, 21.083], [10.328, 3.236, 21.098], [10.687, 1.054, 20.14], [13.613, 3.847, 19.388], [11.197, 4.644, 19.329], [12.746, 1.682, 19.033], [8.254, 6.001, 21.252], [9.747, 8.628, 21.839], [10.459, 6.662, 20.627], [12.91, 9.624, 19.214], [10.8, 10.723, 18.846], [11.404, 7.807, 18.748], [14.519, -0.128, 19.142], [15.746, 3.015, 20.142], [16.7, 0.95, 19.265], [19.392, 3.821, 20.234], [17.373, 4.416, 19.056], [19.069, 1.629, 19.267], [14.239, 6.124, 19.064], [15.314, 8.883, 19.093], [16.593, 6.737, 19.062], [19.633, 9.643, 20.104], [17.749, 10.443, 18.882], [18.989, 7.354, 19.219], [0.887, 7.16, 16.305], [2.633, 9.892, 16.717], [-0.01, 0.008, 16.355], [1.729, 2.696, 16.362], [3.466, 5.384, 16.482], [5.17, 8.135, 16.539], [6.968, 10.785, 16.324], [4.328, 0.886, 16.372], [6.076, 3.599, 16.323], [7.83, 6.321, 16.338], [9.628, 8.995, 16.827], [8.66, 1.812, 16.338], [10.415, 4.468, 16.337], [7.44, 8.558, 16.27], [9.104, 11.206, 16.256], [6.498, 1.344, 16.265], [8.255, 4.058, 16.362], [9.955, 6.766, 16.257], [0.433, 9.439, 16.162], [2.166, 0.395, 16.191], [10.83, 2.242, 16.324], [1.308, 4.935, 16.272], [3.056, 7.688, 16.218], [4.73, 10.342, 16.198], [3.909, 3.139, 16.349], [5.631, 5.878, 16.216], [9.981, 6.746, 14.024], [0.434, 9.444, 14.024], [9.113, 11.243, 14.024], [10.849, 2.249, 14.024], [1.302, 4.947, 14.024], [3.038, 7.646, 14.024], [4.774, 10.344, 14.024], [2.17, 0.45, 14.024], [3.906, 3.148, 14.024], [5.642, 5.847, 14.024], [7.377, 8.545, 14.024], [6.51, 1.349, 14.024], [8.245, 4.048, 14.024], [5.208, 8.095, 14.048], [6.944, 10.794, 14.048], [4.34, 0.9, 14.048], [6.076, 3.598, 14.048], [7.811, 6.296, 14.048], [9.547, 8.995, 14.048], [11.283, 0.0, 14.048], [8.679, 1.799, 14.048], [10.415, 4.497, 14.048], [0.868, 7.196, 14.048], [2.604, 9.894, 14.048], [1.736, 2.698, 14.048], [3.472, 5.397, 14.048], [7.811, 6.296, 11.697], [9.547, 8.995, 11.697], [6.944, 10.794, 11.697], [8.679, 1.799, 11.697], [10.415, 4.497, 11.697], [0.868, 7.196, 11.697], [2.604, 9.894, 11.697], [11.283, 11.693, 11.697], [1.736, 2.698, 11.697], [3.472, 5.397, 11.697], [5.208, 8.095, 11.697], [4.34, 0.9, 11.697], [6.076, 3.598, 11.697], [3.038, 7.646, 11.713], [4.774, 10.344, 11.713], [2.17, 0.45, 11.713], [3.906, 3.148, 11.713], [5.642, 5.847, 11.713], [7.377, 8.545, 11.713], [9.113, 11.243, 11.713], [6.51, 1.349, 11.713], [8.245, 4.048, 11.713], [9.981, 6.746, 11.713], [0.434, 9.444, 11.713], [10.849, 2.249, 11.713], [1.302, 4.947, 11.713], [5.642, 5.847, 9.41], [7.377, 8.545, 9.41], [4.774, 10.344, 9.41], [6.51, 1.349, 9.41], [8.245, 4.048, 9.41], [9.981, 6.746, 9.41], [0.434, 9.444, 9.41], [9.113, 11.243, 9.41], [10.849, 2.249, 9.41], [1.302, 4.947, 9.41], [3.038, 7.646, 9.41], [2.17, 0.45, 9.41], [3.906, 3.148, 9.41], [0.868, 7.196, 9.394], [2.604, 9.894, 9.394], [0.0, 0.0, 9.394], [1.736, 2.698, 9.394], [3.472, 5.397, 9.394], [5.208, 8.095, 9.394], [6.944, 10.794, 9.394], [4.34, 0.9, 9.394], [6.076, 3.598, 9.394], [7.811, 6.296, 9.394], [9.547, 8.995, 9.394], [8.679, 1.799, 9.394], [10.415, 4.497, 9.394], [3.472, 5.397, 7.206], [5.208, 8.095, 7.206], [2.604, 9.894, 7.206], [4.34, 0.9, 7.206], [6.076, 3.598, 7.206], [7.811, 6.296, 7.206], [9.547, 8.995, 7.206], [6.944, 10.794, 7.206], [8.679, 1.799, 7.206], [10.415, 4.497, 7.206], [0.868, 7.196, 7.206], [0.0, 0.0, 7.206], [1.736, 2.698, 7.206], [9.981, 6.746, 7.029], [0.434, 9.444, 7.029], [9.113, 11.243, 7.029], [10.849, 2.249, 7.029], [1.302, 4.947, 7.029], [3.038, 7.646, 7.029], [4.774, 10.344, 7.029], [2.17, 0.45, 7.029], [3.906, 3.148, 7.029], [5.642, 5.847, 7.029], [7.377, 8.545, 7.029], [6.51, 1.349, 7.029], [8.245, 4.048, 7.029]]}}], "notes_on_the_results": {"notes": ["in the first cell, the atoms of the sheet's lowest plane lie from 2.40 to 3.09 Å over the contact's top plane, and the barriers are means over places that differ by up to 0.62 eV", "in the second cell, the contact's top atoms have rearranged, by up to 0.40 Å over the learned potential's relaxation and DFT's, while the slab's underside was held flat, so the barriers and the step in the vacuum level include any change that this makes in the contact", "in the second cell, the atoms of the sheet's lowest plane lie from 2.40 to 2.98 Å over the contact's top plane, and the barriers are means over places that differ by up to 0.28 eV", "a bond in the sheet has changed by over 10%, so the barriers only say where the free sheet's edges would lie"]}, "run_times": ["starting structure from the learned potential PET-MAD, 2 runs (128 to 154 atoms): 106 to 118 s each on 16 vCPUs (AMD EPYC).", "r²SCAN+rVV10 relaxation in our DFT code, 3 runs (128 to 154 atoms): 420 to 3,113 s each on 60 vCPUs (AMD EPYC).", "r²SCAN+rVV10 single point in our DFT code, 2 runs (128 to 154 atoms): 149 to 275 s each on 60 vCPUs (AMD EPYC).", "r²SCAN+rVV10 single points on the whole and its two parts in our DFT code, 2 runs (128 to 154 atoms): 205 to 373 s each on 60 vCPUs (AMD EPYC)."]}